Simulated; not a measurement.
{"formula": "NaVF3", "space_group": "Pnma", "property": "relaxed structure and formation energy", "method": {"name": "r²SCAN+U (U = 1 eV on V)", "program": "dft", "known_error": "On oxides and halides with a U in our tests, it missed measured formation enthalpies by 0.03 eV per atom and volumes by 1% on average. Its competing phases and elements may have used any of our builds. Put on one zero, their energies agreed within 0.13 meV per atom in nine of ten, but about one magnetic run in fifty ended in another state."}, "notes": ["A learned potential took the relaxation's first steps, and DFT finished it. No distortion of lower symmetry was looked for, except any that an order of spins or orbitals brings, so the crystal may be unstable against one.", "The hull is built from a list of measured and predicted phases of these elements, in the same method. Most of those were relaxed by a learned potential and then loosely by DFT, which in a few left the potential's cell as it was.", "The energies of the metals with a U, and of O₂, F₂ and Cl₂, each have a shift that is fitted to measured formation enthalpies.", "In our tests on fluorides of Cr and Co, the method favoured the metal's higher valence by about 0.2 eV per metal atom, which bears on the energy above the hull.", "A label such as F1 counts that element's sites, in the structure's order.", "The formation energy is relative to bcc Na, V's fitted energy and F₂'s fitted energy.", "The relaxed crystal is itself among the listed phases, one from the Materials Project.", "In our tests on five chlorides and bromides, the gap in r²SCAN with a U was up to 1.5 eV too narrow. We have tested no fluoride, whose gap may be several eV too narrow.", "r²SCAN+U can choose the wrong magnetic order, or give one to a crystal that really has none."], "caution": "Some of these results are doubtful; see the notes after them.", "values": {"formation_energy_eV_per_atom": -3.008, "energy_above_hull_meV_per_atom": 0, "band_gap_eV": 2.63, "gap_is_direct": false, "least_direct_gap_eV": 2.65, "density_g_per_cm3": 3.57, "volume_Å3_per_atom": 12.17, "magnetic_order": "antiferromagnetic", "kind_of_order_is_decided_in_this_method": true, "net_moment_μB_per_formula_unit": 0.0, "dimensions_of_bonding": 3, "is_polar": false, "nearest_neighbours_Å": {"V–F": 2.08, "Na–F": 2.27}, "neighbours": {"Na": "8 F at 2.27 to 2.81 Å [1 more F at 3.34 Å]", "V": "6 F (4 at 2.08 and 2 at 2.09 Å) [VF₆ octahedron, angles 87 to 93°]", "F1": "2 V at 2.09 Å and 2 Na at 2.27 and 2.33 Å", "F2": "2 V at 2.08 Å and 3 Na (1 at 2.28, 1 at 2.57 and 1 at 2.81 Å)"}, "shortest_distances_of_other_pairs_Å": {"Na–V": 3.18, "Na–Na": 3.81, "V–V": 3.92}, "lowest_mixture_of_other_formulas": [{"formula": "Na2VF4", "space_group": "Pbam", "share_of_atoms": 0.7, "formation_energy_eV_per_atom": -2.997, "structure_is_by_analogy": true}, {"formula": "VF2", "space_group": "P4_2/mnm", "share_of_atoms": 0.3, "formation_energy_eV_per_atom": -2.998, "structure_is_from": "the Materials Project"}], "energy_above_that_mixture_meV_per_atom": -11}, "structure": {"cell": {"a": 5.692, "b": 7.844, "c": 5.451}, "sites": [["Na", "4c", 0.0613, 0.25, 0.4822], ["V", "4a", 0, 0, 0], ["F", "4c", 0.4481, 0.25, 0.6193], ["F", "8d", 0.196, 0.5625, 0.6912]], "relaxed_in": "r²SCAN+U (U = 1 eV on V)", "before_relaxation": {"source": "a calculated one from the Alexandria database", "space_group": "Pnma", "cell": {"a": 5.787, "b": 8.018, "c": 5.576}, "sites": [["Na", "4c", 0.0567, 0.25, 0.4848], ["V", "4a", 0, 0, 0], ["F", "4c", 0.4486, 0.25, 0.6168], ["F", "8d", 0.1962, 0.5616, 0.6922]]}}, "notes_on_the_results": {"notes": ["Through its 8 F, Na shares faces with 2 V, edges with 4 Na and 4 V, and corners with 6 Na and 2 V. Through its 6 F, V shares faces with 2 Na, edges with 4 Na, and corners with 2 Na and 6 V (V–F–V 140 to 143°).", "Another structure of this formula, one built by analogy in space group R3c, lies 12 meV per atom above the crystal.", "In rougher runs, whose k-points may differ, another magnetic order lies only 2.2 meV per V above the one that is given, and has a gap in r²SCAN+U that is about 0.3 eV narrower.", "Occupations of the d shells' natural orbitals, out of 1 for each spin, with U = 1 eV on V: V, majority 1.00 × 3, 0.11 × 2 and minority 0.10 × 2, 0.04 × 2, 0.03.", "The band gap is indirect, from the zone-boundary point k = (0.5, 0.5, 0) to Γ. The least direct gap lies at Γ. Here k is in the reciprocal axes of the conventional cell."]}, "run_times": {"relaxation_and_ground_state": ["The learned potential PET-OMat, first guess at the structure, which DFT may not use (20 atoms): 11 s on 4 vCPUs (AMD EPYC).", "r²SCAN+U single point, 13 runs: from 11 s (20 atoms, 36 k-points, spin-polarised, light settings) to 55 s (40 atoms, 18 k-points, spin-polarised, light settings) on 4 vCPUs, summing to 5.0 min.", "r²SCAN+U single point, 14 runs (spin-polarised): from 5 s to 33 s (both of those: 40 atoms, 3×3×3 k-mesh, light settings) on 16 vCPUs, summing to 4.6 min.", "r²SCAN+U relaxation (20 atoms, 36 k-points, spin-polarised, 6 steps): 15 s on 16 vCPUs (Intel Xeon).", "r²SCAN+U single point with band energies, 2 runs (20 atoms, 150 k-points, spin-polarised): 25 s (bands at 43 k-points) and 31 s (bands at 92 k-points) on 16 vCPUs (Intel Xeon).", "Together these used 1.9 vCPU-hours."]}}